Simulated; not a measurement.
{"material": "amorphous SiO₂/largely crystalline HfO₂ with an oxide layer of 75% Ta and 25% Zr", "family": "dipole layers between amorphous silica and largely crystalline hafnia", "design": {"dopant": "Zr", "codopant": "Ta", "share": 75}, "added_cations_1e14_per_cm2": {"Ta": 5.44, "Zr": 1.81}, "method": "Learned potentials made this structure. NEP89 quenched the two films, and PET-MAD relaxed them, and then, with every mass set to 25 u, melted the middle of the stack at 5000 K, held it at 3200 K for 4.5 ps, cooled it to 1400 K in 9 ps and then to 100 K, and relaxed it. r²SCAN at 500 eV (PAW, Γ point, dipole correction) then relaxed it for up to 12 steps, towards 0.12 eV/Å. Atoms tagged 0 stayed where the potentials put them, and those tagged 2 moved as one body. The undoped stacks' and crystalline oxides' values were calculated beforehand in the DFT code, with the same PAW files. A threshold shift is the vacuum step of a blank, which is the same stack with a layer of HfO₂, less this stack's.", "check_against_measurements": "This method missed its check: for six elements, differences between mean shifts were 0.32 V off, where 0.25 was allowed and predicting no change gives 0.44. That supports a large change's direction, and not its size. The other quantities are unchecked. No measured shift was compared for Zr.", "limits": "There is no silicon channel, gate metal or fixed charge, and the layer was put at the interface by hand. The potentials have no explicit long-range electrostatics. PET-MAD's energies favour large dipoles more than r²SCAN's do, so it probably exaggerates differences between layers. The slab's free faces can set its gap. The melt's height is fixed by an assumed volume for each oxide, which the added thickness mostly repeats.", "note": "This is one small glass. Its step scatters from glass to glass by 0.6 to 1.2 V, depending on the layer, so only the mean of many is a prediction. A state's shares are as the DFT code divides it among the atoms, and another division would give other shares.", "zero_of_the_shifts": "The blank only adds HfO₂ to HfO₂, which should shift nothing, yet its vacuum step lies 0.26 ± 0.05 V from that of the stack with no layer, for an unknown cause. So the zero of these shifts is unsure by about that much, and those from the blank were mostly more negative than the measured ones. This layer's mean shift is negative from the blank and positive from the stack with no layer, so the calculation doesn't show which way it moves a threshold.", "threshold_shift_of_all_cells_V": {"mean": -0.092, "standard_error": 0.071, "cells": 126, "mean_from_the_stack_with_no_layer": 0.18}, "r2SCAN": {"vacuum_step_hafnia_less_silica_eV": -2.082, "slab_gap_eV": 3.804, "highest_filled_state_shares": {"O": 0.94, "Si": 0.0, "Hf": 0.03, "Ta": 0.01, "Zr": 0.02}, "lowest_empty_state_shares": {"O": 0.35, "Si": 0.0, "Hf": 0.09, "Ta": 0.56, "Zr": 0.0}, "threshold_shift_V": 0.512, "largest_force_left_eV_per_angstrom": 0.118, "dopants": {"Ta": {"effective_coordination_number": 4.84, "oxygen_bond_angstrom": 1.939, "share_of_its_oxygens_on_Si": 0.08, "share_of_its_oxygens_on_Hf": 0.62}, "Zr": {"effective_coordination_number": 4.78, "oxygen_bond_angstrom": 2.053, "share_of_its_oxygens_on_Si": 0.22, "share_of_its_oxygens_on_Hf": 0.22}}, "Si_O_Si_bridges": 46, "oxygens_on_one_Si": 4, "O_O_bonds": 0}, "structure_from_the_learned_potentials": {"cell_angstrom": [10.5, 10.5, 30.0], "elements": "O Si Si O O Si Si O O Si O O O O O O Si Si O O O O O Si O O O O O Si O O Si Si Si O O O O O Si O Si O O Si O Si O O O O O O Si Si Si O Si O Si O O O O O Si Si Si O O O O O O O Hf O O Hf Hf O Hf O Hf O O Hf O O O Hf O O Hf O Hf O O Hf O O O O Hf O O O Hf Hf O O O Hf O Hf O Hf O O O Hf O Hf O Hf O O O Hf O O Hf O O Hf O Hf O O O Hf O O O O O O Ta O O O Ta Ta O Ta O Ta Ta O O O Zr O O O O Zr O O O", "tags": "011101101001001000001100111100000101100011010011010001100011010011011000122121121211212112122221111211222212211222212111211221121211122122112122111111111111111111111111111", "positions_angstrom": [[3.617, 1.126, 7.576], [10.408, 0.836, 11.92], [7.666, 0.984, 11.844], [7.834, 1.153, 10.235], [2.63, 7.328, 5.75], [6.961, 5.439, 11.815], [2.768, 1.368, 11.638], [6.095, 4.151, 5.987], [7.389, 6.044, 13.226], [1.507, 3.139, 6.372], [9.418, 0.23, 6.203], [2.094, 8.45, 10.162], [2.141, 4.634, 6.133], [0.182, 6.115, 6.195], [5.86, 2.772, 10.327], [10.441, 2.784, 6.04], [6.279, 2.517, 6.177], [1.749, 6.162, 6.526], [7.219, 9.412, 7.055], [8.988, 1.961, 8.126], [3.072, 10.306, 11.92], [10.151, 9.739, 12.267], [2.459, 2.173, 5.476], [8.832, 9.543, 7.156], [6.041, 6.332, 10.833], [4.526, 8.36, 11.255], [8.749, 7.808, 11.083], [2.316, 7.786, 12.568], [9.32, 8.074, 6.76], [2.61, 7.685, 8.845], [4.846, 8.746, 6.516], [6.202, 2.205, 7.776], [6.778, 5.261, 6.977], [8.722, 8.88, 12.31], [9.443, 6.507, 7.131], [10.419, 1.056, 10.303], [3.904, 2.397, 12.208], [1.699, 2.822, 7.967], [9.465, 6.393, 8.763], [7.808, 2.2, 5.725], [1.078, 6.786, 12.862], [9.266, 5.048, 15.552], [3.26, 8.761, 6.293], [0.263, 6.337, 11.468], [5.09, 1.649, 5.46], [9.194, 1.832, 6.502], [2.76, 1.616, 10.041], [2.983, 8.76, 11.498], [9.324, 9.931, 8.655], [8.351, 5.227, 10.937], [3.969, 6.852, 9.159], [2.619, 8.9, 7.771], [6.53, 4.688, 8.477], [1.306, 1.536, 12.364], [5.449, 2.795, 11.883], [3.077, 2.262, 8.603], [6.088, 8.315, 7.423], [6.265, 6.781, 6.932], [9.392, 6.424, 10.489], [6.397, 1.671, 12.53], [3.602, 1.123, 5.945], [1.765, 5.5, 13.631], [8.343, 5.433, 6.632], [1.749, 6.509, 8.133], [7.51, 9.896, 11.998], [8.26, 8.394, 13.8], [5.746, 3.326, 8.854], [9.142, 0.903, 9.328], [5.171, 7.44, 10.107], [5.972, 8.356, 9.055], [3.092, 10.142, 5.443], [4.138, 3.494, 8.703], [9.747, 5.295, 18.607], [0.25, 7.909, 22.534], [0.299, 9.66, 24.489], [9.361, 9.688, 20.798], [1.665, 9.658, 23.014], [4.068, 9.56, 20.423], [1.625, 9.355, 17.085], [6.914, 2.651, 23.032], [0.02, 7.981, 20.482], [5.502, 0.906, 22.544], [0.112, 4.516, 20.411], [1.484, 7.855, 19.114], [9.505, 4.402, 24.124], [9.336, 6.177, 20.886], [8.357, 9.656, 24.554], [8.01, 6.278, 19.39], [6.449, 5.061, 16.128], [8.025, 4.401, 22.745], [4.345, 3.689, 18.609], [6.914, 6.152, 23.032], [3.1, 9.656, 24.548], [8.359, 6.156, 24.554], [1.664, 2.657, 23.011], [6.578, 9.646, 20.89], [5.169, 7.844, 20.38], [1.451, 6.078, 20.829], [6.581, 6.125, 20.944], [6.917, 9.653, 23.028], [1.362, 9.778, 20.717], [6.829, 0.329, 15.106], [5.544, 2.652, 24.504], [5.498, 4.401, 22.546], [1.663, 6.158, 23.014], [2.78, 7.908, 22.73], [3.142, 7.393, 15.316], [8.028, 7.903, 22.74], [9.504, 7.904, 24.124], [5.464, 4.318, 20.392], [6.602, 7.789, 19.005], [5.499, 7.897, 22.545], [8.358, 2.651, 24.557], [9.506, 0.905, 24.123], [5.544, 6.15, 24.504], [2.47, 9.73, 18.857], [0.248, 4.407, 22.532], [5.182, 0.817, 20.451], [1.415, 2.713, 20.889], [6.445, 0.814, 18.882], [0.301, 2.657, 24.489], [7.901, 2.516, 18.826], [6.602, 2.585, 20.791], [4.247, 4.405, 24.126], [5.543, 9.654, 24.495], [5.814, 0.785, 16.757], [4.135, 6.016, 20.194], [2.782, 0.906, 22.728], [1.465, 3.914, 16.029], [4.247, 7.904, 24.126], [9.783, 9.973, 15.575], [8.866, 7.636, 16.231], [10.422, 0.961, 20.402], [2.778, 4.41, 22.73], [0.3, 6.156, 24.49], [7.885, 9.599, 19.272], [0.253, 0.911, 22.532], [4.248, 0.904, 24.124], [9.394, 2.872, 20.331], [9.14, 7.981, 18.972], [8.03, 0.904, 22.737], [2.588, 6.21, 18.867], [3.101, 2.657, 24.541], [3.101, 6.159, 24.545], [6.632, 2.677, 17.192], [4.478, 9.705, 16.628], [0.304, 7.526, 14.085], [3.892, 7.944, 18.455], [2.727, 2.574, 19.372], [3.998, 2.623, 20.806], [3.801, 1.006, 18.824], [7.027, 4.498, 19.05], [8.053, 9.419, 15.506], [2.512, 5.403, 15.378], [9.011, 0.78, 18.941], [4.479, 7.863, 16.53], [5.965, 4.246, 12.322], [5.063, 3.896, 16.722], [10.339, 4.473, 16.905], [6.165, 7.719, 15.719], [9.403, 2.993, 17.478], [9.061, 1.542, 12.517], [7.666, 6.278, 15.133], [1.692, 4.242, 18.86], [1.152, 6.29, 16.792], [7.4, 9.734, 17.281], [1.388, 1.162, 18.932], [0.398, 8.21, 15.991], [3.827, 5.739, 17.166], [4.463, 2.191, 16.191], [4.052, 4.436, 15.074]]}, "structure_after_r2SCAN": {"cell_angstrom": [10.5, 10.5, 30.0], "elements": "O Si Si O O Si Si O O Si O O O O O O Si Si O O O O O Si O O O O O Si O O Si Si Si O O O O O Si O Si O O Si O Si O O O O O O Si Si Si O Si O Si O O O O O Si Si Si O O O O O O O Hf O O Hf Hf O Hf O Hf O O Hf O O O Hf O O Hf O Hf O O Hf O O O O Hf O O O Hf Hf O O O Hf O Hf O Hf O O O Hf O Hf O Hf O O O Hf O O Hf O O Hf O Hf O O O Hf O O O O O O Ta O O O Ta Ta O Ta O Ta Ta O O O Zr O O O O Zr O O O", "tags": "011101101001001000001100111100000101100011010011010001100011010011011000122121121211212112122221111211222212211222212111211221121211122122112122111111111111111111111111111", "positions_angstrom": [[3.617, 1.126, 7.576], [10.46, 0.831, 11.887], [7.712, 0.92, 11.855], [7.858, 1.109, 10.251], [2.63, 7.328, 5.75], [7.006, 5.386, 11.738], [2.8, 1.35, 11.632], [6.095, 4.151, 5.987], [7.515, 5.957, 13.133], [1.507, 3.139, 6.372], [9.418, 0.23, 6.203], [2.109, 8.464, 10.156], [2.141, 4.634, 6.133], [0.182, 6.115, 6.195], [5.878, 2.719, 10.304], [10.441, 2.784, 6.04], [6.279, 2.517, 6.177], [1.749, 6.162, 6.526], [7.219, 9.412, 7.055], [8.988, 1.961, 8.126], [3.079, 10.284, 11.93], [10.248, 9.714, 12.192], [2.459, 2.173, 5.476], [8.832, 9.543, 7.156], [6.069, 6.32, 10.815], [4.549, 8.347, 11.251], [8.853, 7.749, 11.024], [2.353, 7.722, 12.517], [9.32, 8.074, 6.76], [2.61, 7.685, 8.845], [4.846, 8.746, 6.516], [6.202, 2.205, 7.776], [6.778, 5.261, 6.977], [8.844, 8.829, 12.223], [9.443, 6.507, 7.131], [10.442, 1.085, 10.28], [3.951, 2.355, 12.205], [1.699, 2.822, 7.967], [9.465, 6.393, 8.763], [7.808, 2.2, 5.725], [1.207, 6.605, 12.742], [9.515, 4.842, 15.401], [3.26, 8.761, 6.293], [0.34, 6.198, 11.38], [5.09, 1.649, 5.46], [9.194, 1.832, 6.502], [2.784, 1.599, 10.039], [3.006, 8.746, 11.487], [9.324, 9.931, 8.655], [8.384, 5.158, 10.859], [3.969, 6.852, 9.159], [2.619, 8.9, 7.771], [6.53, 4.688, 8.477], [1.341, 1.542, 12.35], [5.49, 2.745, 11.862], [3.077, 2.262, 8.603], [6.088, 8.315, 7.423], [6.265, 6.781, 6.932], [9.447, 6.346, 10.443], [6.437, 1.62, 12.516], [3.602, 1.123, 5.945], [2.005, 5.323, 13.409], [8.343, 5.433, 6.632], [1.749, 6.509, 8.133], [7.595, 9.825, 12.004], [8.473, 8.246, 13.698], [5.746, 3.326, 8.854], [9.156, 0.902, 9.322], [5.183, 7.427, 10.098], [5.972, 8.356, 9.055], [3.092, 10.142, 5.443], [4.138, 3.494, 8.703], [9.964, 5.082, 18.393], [0.412, 7.677, 22.312], [0.461, 9.428, 24.267], [9.548, 9.457, 20.594], [1.827, 9.426, 22.792], [4.257, 9.322, 20.194], [1.918, 9.117, 16.873], [7.076, 2.419, 22.811], [0.206, 7.744, 20.264], [5.664, 0.674, 22.322], [0.288, 4.286, 20.188], [1.671, 7.642, 18.901], [9.668, 4.17, 23.903], [9.506, 5.93, 20.672], [8.52, 9.424, 24.332], [8.203, 6.042, 19.166], [6.702, 4.867, 15.995], [8.187, 4.169, 22.524], [4.563, 3.447, 18.396], [7.076, 5.92, 22.81], [3.262, 9.424, 24.327], [8.522, 5.924, 24.332], [1.827, 2.425, 22.79], [6.75, 9.426, 20.678], [5.345, 7.591, 20.156], [1.628, 5.844, 20.594], [6.759, 5.899, 20.721], [7.079, 9.421, 22.806], [1.545, 9.542, 20.52], [7.112, 0.163, 14.926], [5.706, 2.42, 24.283], [5.66, 4.169, 22.324], [1.826, 5.926, 22.792], [2.942, 7.676, 22.508], [3.38, 7.166, 15.108], [8.19, 7.671, 22.519], [9.666, 7.672, 23.902], [5.647, 4.097, 20.172], [6.785, 7.556, 18.796], [5.662, 7.665, 22.324], [8.52, 2.419, 24.336], [9.668, 0.673, 23.901], [5.706, 5.918, 24.283], [2.682, 9.514, 18.662], [0.41, 4.175, 22.311], [5.37, 0.592, 20.23], [1.599, 2.482, 20.666], [6.635, 0.61, 18.674], [0.463, 2.425, 24.268], [8.097, 2.286, 18.614], [6.775, 2.353, 20.58], [4.409, 4.173, 23.904], [5.705, 9.422, 24.273], [6.028, 0.587, 16.533], [4.314, 5.767, 19.956], [2.944, 0.674, 22.506], [1.718, 3.694, 15.795], [4.409, 7.672, 23.904], [10.055, 9.776, 15.473], [9.091, 7.457, 16.12], [10.611, 0.728, 20.184], [2.94, 4.178, 22.508], [0.462, 5.924, 24.269], [8.069, 9.37, 19.086], [0.415, 0.679, 22.31], [4.41, 0.672, 23.903], [9.584, 2.641, 20.118], [9.325, 7.753, 18.779], [8.193, 0.672, 22.516], [2.756, 5.988, 18.617], [3.263, 2.425, 24.319], [3.263, 5.927, 24.324], [6.871, 2.455, 16.962], [4.697, 9.505, 16.445], [0.411, 7.221, 14.016], [4.087, 7.695, 18.248], [2.919, 2.343, 19.157], [4.17, 2.401, 20.598], [3.997, 0.78, 18.615], [7.229, 4.259, 18.852], [8.315, 9.254, 15.379], [2.766, 5.189, 15.151], [9.199, 0.546, 18.739], [4.697, 7.666, 16.329], [6.016, 4.204, 12.27], [5.293, 3.698, 16.509], [10.602, 4.212, 16.714], [6.397, 7.512, 15.577], [9.648, 2.753, 17.295], [9.104, 1.484, 12.524], [7.919, 6.101, 15.007], [1.876, 3.996, 18.619], [1.425, 6.049, 16.632], [7.571, 9.522, 17.111], [1.584, 0.917, 18.73], [0.622, 7.992, 15.861], [4.055, 5.494, 16.954], [4.679, 1.988, 15.984], [4.317, 4.24, 14.845]]}, "run_times": ["melt and quench of 2 cells with the learned potential PET-MAD, 64 runs (171 atoms): 2,105 to 7,622 s each on 4 vCPUs (AMD EPYC, Intel Xeon).", "r²SCAN relaxation, 127 runs (171 atoms): 131 to 678 s each on 16 vCPUs (AMD EPYC, Intel Xeon).", "HSE06 single point, 4 runs (171 atoms): 549 to 724 s each on 16 vCPUs (AMD EPYC)."]}